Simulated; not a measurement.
{"formula": "SmCoC2", "space_group": "Amm2", "property": "orbital make-up of the electronic states", "method": {"name": "r²SCAN, with Löwdin's projections of the states", "program": "our DFT code", "known_error": "In our tests on 61 crystals, our DFT code and VASP agreed within 0.05 eV on a centre and 1 point on a share nine times in ten, but another choice of orbitals often changes a share by 10 to 60% of itself, and typically moves a centre by 0.1 eV, or by 0.3 for an early metal's d and 0.7 for a metal's p."}, "notes": ["Our DFT code projects the states on free atoms' orbitals, made orthogonal by Löwdin's method, and our own script averages over energy, so counts and shares are approximate.", "A shell's centre is the mean energy of the middle 80% of its filled states, over all its element's atoms, and its marks are the means around their 10% and 90% points. Its count includes its share of the bonds, so a formally empty shell has one too.", "Energies are from the Fermi level, and states are counted down to −12 eV, or −17 for Sm 5d and C 2p. A shell may have gaps between its marks, so its centre is a mean and needn't be a level. Weight in a distant band can pull a mark far out, and the centre too.", "Densities of states are of both spins, and are converged to about 5%, except beside narrow peaks and in dips. Those at the Fermi level are averaged over about 0.1 eV, so beside a steep edge they take in its tail.", "The rest of the states lies in shells that aren't named, such as most elements' outer s, or in no orbital, as between the atoms. Most metals' empty p shells aren't projected on, so their neighbours' counts and shares take in part of that weight.", "The d shell of Sm is wide enough to take in part of the neighbours' states, so its weight in the filled states and at the Fermi level can be too high.", "The remaining notes are on the crystal's structure and ground state.", "A real form can lie above another if it is made at high pressure or temperature. DFT can also misrank two forms, as r²SCAN puts rutile above anatase, and hcp Co above bcc.", "Sm is calculated as trivalent, with its 4f electrons held in the core, so their moment and levels are left out. Its PAW file is pslibrary's, regenerated with an added f projector that was set by agreement with VASP.", "r²SCAN puts the magnetic metals Cr, Fe and Co too low in energy beside many of their compounds, so one that has been made can seem unstable, most of all where that element is among its competing phases."], "values": {"filled_shells": {"Sm 5d": {"electrons_per_atom": 2.0, "centre_eV": -3.66, "lower_mark_eV": -9.9, "upper_mark_eV": -0.8}, "Co 3d": {"electrons_per_atom": 7.8, "centre_eV": -1.77, "lower_mark_eV": -4.5, "upper_mark_eV": -0.5}, "C 2p": {"electrons_per_atom": 3.2, "centre_eV": -5.02, "lower_mark_eV": -9.9, "upper_mark_eV": -1.7}}, "states_at_the_fermi_level_per_eV_per_atom": 0.33, "mean_states_per_eV_per_atom_in_ranges_from_the_fermi_level": {"−1.5 to 0 eV": 0.74, "−0.3 to 0 eV": 0.39, "0 to 0.3 eV": 0.33, "0 to 1.5 eV": 0.31}, "shares_at_the_fermi_level_percent": {"Co 3d": 56, "Sm 5d": 20, "C 2p": 18, "the rest": 6}, "states_at_the_fermi_level_per_eV_per_atom_of_its_element": {"Sm 5d": 0.26, "Co 3d": 0.74, "C 2p": 0.12}}, "structure": {"cell": {"a": 3.715, "b": 4.489, "c": 6.015}, "sites": [["Sm", "2a", 0, 0, 0], ["Co", "2b", 0.5, 0, 0.386], ["C", "4e", 0.5, 0.1531, 0.6932]], "relaxed_in": "r²SCAN", "starting_structure": "a calculated one from the Materials Project"}, "ground_state": {"method": "r²SCAN", "program": "our DFT code", "energy_above_hull_meV_per_atom": 16, "magnetic_order_without_4f_moments": "none"}, "notes_on_the_results": {"notes": ["Within 1.5 eV of the Fermi level the density of states, per eV and atom and averaged over about 0.1 eV, is highest (1.34) at −1.10 eV. It stays above half of that from −2.78 to −0.93 eV, which reaches beyond those 1.5 eV. Within 1.5 eV of the Fermi level it is lowest (0.15) at the upper end of that range.", "The remaining notes are on the crystal's structure and ground state.", "The crystal lies 16 meV per atom above another structure of this formula, one from the Materials Project in space group Cc."]}, "run_times": {"this_property": ["Our DFT code, r²SCAN single point with density of states (4 atoms, 10×10×10 k-mesh, 18×18×18 k-mesh for the density of states): 59 s on 4 vCPUs (AMD EPYC)."]}}